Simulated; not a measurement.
{"material": "amorphous SiO₂/largely crystalline HfO₂ with an oxide layer of 50% Eu and 50% Nb", "family": "dipole layers between amorphous silica and largely crystalline hafnia", "design": {"dopant": "Eu", "codopant": "Nb", "share": 50}, "added_cations_1e14_per_cm2": {"Eu": 3.63, "Nb": 3.63}, "method": "Learned potentials made this structure. NEP89 quenched the two films, and PET-MAD relaxed them, and then, with every mass set to 25 u, melted the middle of the stack at 5000 K, held it at 3200 K for 4.5 ps, cooled it to 1400 K in 9 ps and then to 100 K, and relaxed it. r²SCAN in VASP at 420 eV (PAW, Γ point, dipole correction) then relaxed it for up to 12 steps, towards 0.12 eV/Å. Atoms tagged 0 stayed where the potentials put them, and those tagged 2 moved as one body. A threshold shift is the vacuum step of a blank, which is the same stack with a layer of HfO₂, less this stack's. The learned potential is poor for open 4f shells, so it melted Y in place of Eu, and only the DFT relaxation tells the two apart. There Eu is trivalent, with its 4f electrons held in the core, so their levels are left out of the gap. Our DFT code has no PAW file of Eu, Gd or Yb with 4f in the core, so VASP calculated these cells. The undoped ones are our DFT code's.", "check_against_measurements": "This method missed its check: for six elements, differences between mean shifts were 0.32 V off, where 0.25 was allowed and predicting no change gives 0.44. That supports a large change's direction, and not its size. The other quantities are unchecked. No measured shift was compared for Eu. No measured shift was compared for Nb.", "limits": "There is no silicon channel, gate metal or fixed charge, and the layer was put at the interface by hand. The potentials have no explicit long-range electrostatics. PET-MAD's energies favour large dipoles more than r²SCAN's do, so it probably exaggerates differences between layers. The slab's free faces can set its gap. The melt's height is fixed by an assumed volume for each oxide, which the added thickness mostly repeats.", "note": "This is one small glass. Its step scatters from glass to glass by 0.6 to 1.2 V, depending on the layer, so only the mean of many is a prediction. A state's shares are of its weight inside VASP's PAW spheres, and another division would give other shares.", "zero_of_the_shifts": "The blank only adds HfO₂ to HfO₂, which should shift nothing, yet its vacuum step lies 0.26 ± 0.05 V from that of the stack with no layer, for an unknown cause. So the zero of these shifts is unsure by about that much, and those from the blank were mostly more negative than the measured ones. This layer's mean shift is negative from the blank and positive from the stack with no layer, so the calculation doesn't show which way it moves a threshold.", "threshold_shift_of_all_cells_V": {"mean": -0.213, "standard_error": 0.067, "cells": 127, "mean_from_the_stack_with_no_layer": 0.052}, "r2SCAN": {"vacuum_step_hafnia_less_silica_eV": -1.391, "slab_gap_eV": 3.402, "highest_filled_state_shares": {"Si": 0.0, "O": 0.9, "Hf": 0.04, "Nb": 0.01, "Eu": 0.05}, "lowest_empty_state_shares": {"Si": 0.0, "O": 0.14, "Hf": 0.06, "Nb": 0.78, "Eu": 0.02}, "threshold_shift_V": 0.539, "largest_force_left_eV_per_angstrom": 0.093, "dopants": {"Eu": {"effective_coordination_number": 4.65, "oxygen_bond_angstrom": 2.293, "share_of_its_oxygens_on_Si": 0.29, "share_of_its_oxygens_on_Hf": 0.52}, "Nb": {"effective_coordination_number": 5.02, "oxygen_bond_angstrom": 1.962, "share_of_its_oxygens_on_Si": 0.18, "share_of_its_oxygens_on_Hf": 0.64}}, "Si_O_Si_bridges": 44, "oxygens_on_one_Si": 8, "O_O_bonds": 0}, "structure_from_the_learned_potentials": {"cell_angstrom": [10.5, 10.5, 30.0], "elements": "Si O Si O O O O O O Si O O O O Si Si O Si O Si O O O O Si O Si Si O O Si O O Si Si Si O O O Si O Si O O O Si Si Si Si O O O O O O O O O O O Si Si O O Si O O Si O O O O O O O Hf Hf O O Hf O O O Hf O O Hf O Hf O O Hf O Hf O O Hf Hf O O Hf O O Hf O O O O Hf Hf Hf O O O O O Hf O Hf O O O O O O O O Hf Hf O O O Hf Hf Hf O O O O O O Hf Hf O O O Nb O Eu O Eu O Nb O O O Nb O O O O O Eu O Eu O Nb O", "tags": "000101000011010100011110011110011111011001010010000110010001110111100011112121111121212121212111112212112121222211122122222112111221221212221222111111111111111111111111", "positions_angstrom": [[9.522, 5.212, 6.625], [1.116, 10.161, 7.836], [8.882, 2.516, 6.618], [2.439, 9.6, 11.78], [2.77, 6.05, 5.793], [10.177, 3.248, 14.703], [8.828, 3.955, 5.841], [6.67, 3.954, 9.191], [2.35, 8.626, 5.91], [1.227, 9.735, 6.246], [9.301, 7.881, 13.579], [8.365, 2.888, 12.84], [7.623, 1.512, 6.351], [4.059, 8.069, 10.392], [9.323, 7.994, 6.565], [3.396, 4.39, 9.364], [2.025, 3.406, 5.53], [4.542, 7.228, 9.076], [2.175, 1.933, 7.581], [3.216, 0.362, 11.145], [7.042, 9.653, 10.622], [0.804, 1.762, 9.807], [2.671, 1.791, 11.682], [5.944, 7.46, 8.257], [6.15, 8.318, 6.877], [4.784, 0.199, 11.429], [9.031, 5.698, 11.424], [10.371, 7.981, 9.622], [2.954, 0.338, 9.538], [8.635, 5.38, 7.993], [1.447, 2.0, 6.124], [7.57, 1.077, 15.771], [8.637, 1.162, 10.78], [7.989, 10.053, 16.034], [9.853, 3.525, 13.183], [1.502, 2.689, 10.984], [1.71, 0.561, 5.403], [4.269, 3.062, 9.653], [3.932, 7.866, 15.134], [3.375, 7.465, 6.361], [9.518, 6.581, 5.782], [7.649, 1.828, 11.878], [7.717, 8.217, 6.457], [4.331, 5.69, 9.636], [3.365, 7.484, 7.986], [2.111, 4.739, 6.506], [2.54, 8.112, 11.096], [8.258, 4.146, 8.968], [6.875, 0.624, 7.517], [3.033, 4.495, 7.802], [9.944, 7.774, 8.071], [6.352, 2.411, 11.115], [0.42, 2.944, 12.125], [5.924, 9.937, 6.97], [8.842, 2.826, 8.216], [9.668, 9.349, 10.143], [4.935, 7.755, 5.906], [0.576, 4.932, 7.005], [10.242, 9.147, 5.876], [1.455, 8.055, 9.864], [8.379, 10.277, 9.952], [5.81, 2.683, 9.616], [5.98, 1.523, 8.51], [9.856, 6.78, 10.581], [6.12, 9.99, 11.927], [8.866, 4.402, 10.446], [7.655, 6.339, 11.969], [1.67, 0.915, 8.733], [10.326, 1.927, 6.246], [8.086, 10.448, 8.362], [2.089, 4.078, 10.318], [2.138, 7.072, 12.235], [6.066, 8.625, 12.752], [10.191, 0.951, 18.853], [1.429, 4.635, 24.593], [1.529, 10.209, 19.334], [8.434, 6.08, 23.062], [7.795, 9.524, 17.539], [8.583, 8.792, 20.614], [10.21, 7.554, 20.39], [8.489, 6.256, 20.971], [1.377, 1.06, 20.929], [6.677, 2.244, 22.587], [10.191, 2.374, 20.382], [1.422, 2.191, 24.53], [1.468, 8.996, 15.013], [3.178, 3.487, 24.169], [1.369, 6.295, 20.907], [6.679, 3.494, 24.173], [1.427, 3.506, 20.287], [4.932, 9.885, 24.589], [3.264, 2.538, 20.418], [10.176, 7.487, 22.572], [3.042, 7.54, 20.486], [8.46, 3.66, 20.824], [3.511, 9.316, 19.696], [8.28, 10.282, 19.286], [5.537, 7.504, 16.105], [6.682, 10.214, 22.776], [8.435, 9.892, 24.587], [4.924, 10.495, 18.73], [3.182, 4.958, 22.777], [4.621, 1.078, 16.924], [6.839, 7.617, 20.515], [10.178, 10.213, 22.766], [4.9, 1.161, 20.824], [3.177, 2.237, 22.581], [9.692, 3.596, 18.623], [4.932, 0.828, 23.067], [10.182, 8.741, 24.155], [1.43, 0.825, 23.054], [10.171, 2.241, 22.575], [3.654, 3.659, 18.506], [3.153, 6.272, 18.958], [4.975, 6.617, 20.794], [8.43, 2.199, 24.539], [4.932, 6.076, 23.066], [8.435, 1.128, 20.907], [3.183, 8.739, 24.159], [6.692, 7.492, 22.58], [3.186, 7.485, 22.577], [3.184, 10.21, 22.769], [4.926, 4.637, 24.597], [4.31, 0.146, 14.361], [6.717, 1.158, 18.937], [1.431, 7.444, 24.525], [9.947, 6.137, 18.93], [3.335, 9.707, 15.736], [6.588, 2.485, 20.457], [8.442, 7.448, 24.538], [6.681, 4.965, 22.784], [6.978, 6.347, 18.991], [8.43, 0.832, 23.061], [1.431, 6.071, 23.058], [5.003, 5.234, 18.953], [4.925, 2.194, 24.543], [2.028, 9.336, 17.478], [4.937, 7.445, 24.536], [8.431, 4.642, 24.594], [10.181, 4.958, 22.773], [3.008, 1.202, 18.864], [6.687, 8.742, 24.165], [10.177, 3.488, 24.165], [1.433, 9.885, 24.58], [4.922, 3.745, 20.653], [4.101, 3.165, 15.502], [7.485, 7.553, 13.503], [5.149, 5.916, 17.132], [10.43, 2.107, 16.481], [9.839, 5.156, 12.78], [1.358, 4.966, 18.678], [1.471, 3.532, 17.043], [0.384, 8.765, 16.649], [6.935, 0.661, 12.815], [9.663, 10.123, 15.946], [1.318, 8.779, 20.703], [3.159, 2.499, 16.892], [6.724, 6.437, 14.71], [7.209, 8.907, 15.168], [6.792, 3.915, 18.9], [4.861, 9.102, 17.191], [10.327, 8.886, 18.626], [5.613, 1.603, 14.955], [1.943, 1.162, 16.185], [0.831, 7.191, 13.903], [6.29, 9.289, 19.702], [8.416, 4.902, 19.385], [0.198, 7.034, 16.179]]}, "structure_after_r2SCAN": {"cell_angstrom": [10.5, 10.5, 30.0], "elements": "Si O Si O O O O O O Si O O O O Si Si O Si O Si O O O O Si O Si Si O O Si O O Si Si Si O O O Si O Si O O O Si Si Si Si O O O O O O O O O O O Si Si O O Si O O Si O O O O O O O Hf Hf O O Hf O O O Hf O O Hf O Hf O O Hf O Hf O O Hf Hf O O Hf O O Hf O O O O Hf Hf Hf O O O O O Hf O Hf O O O O O O O O Hf Hf O O O Hf Hf Hf O O O O O O Hf Hf O O O Nb O Eu O Eu O Nb O O O Nb O O O O O Eu O Eu O Nb O", "tags": "000101000011010100011110011110011111011001010010000110010001110111100011112121111121212121212111112212112121222211122122222112111221221212221222111111111111111111111111", "positions_angstrom": [[9.522, 5.212, 6.625], [1.116, 10.161, 7.836], [8.882, 2.516, 6.618], [2.429, 9.586, 11.77], [2.77, 6.05, 5.793], [10.135, 3.208, 14.676], [8.828, 3.955, 5.841], [6.67, 3.954, 9.191], [2.35, 8.626, 5.91], [1.227, 9.735, 6.246], [9.419, 7.693, 13.742], [8.357, 2.88, 12.795], [7.623, 1.512, 6.351], [4.076, 8.092, 10.374], [9.323, 7.994, 6.565], [3.385, 4.389, 9.368], [2.025, 3.406, 5.53], [4.542, 7.228, 9.076], [2.175, 1.933, 7.581], [3.238, 0.338, 11.144], [7.048, 9.637, 10.612], [0.805, 1.749, 9.81], [2.7, 1.773, 11.679], [5.944, 7.46, 8.257], [6.15, 8.318, 6.877], [4.795, 0.13, 11.452], [9.072, 5.675, 11.407], [10.387, 7.978, 9.619], [2.964, 0.341, 9.536], [8.635, 5.38, 7.993], [1.447, 2.0, 6.124], [7.842, 0.971, 15.83], [8.636, 1.155, 10.762], [8.131, 9.893, 16.062], [9.851, 3.476, 13.15], [1.519, 2.66, 10.987], [1.71, 0.561, 5.403], [4.265, 3.066, 9.633], [4.085, 7.758, 15.087], [3.375, 7.465, 6.361], [9.518, 6.581, 5.782], [7.635, 1.804, 11.853], [7.717, 8.217, 6.457], [4.31, 5.696, 9.64], [3.365, 7.484, 7.986], [2.111, 4.739, 6.506], [2.563, 8.107, 11.077], [8.258, 4.146, 8.968], [6.875, 0.624, 7.517], [3.033, 4.495, 7.802], [9.944, 7.774, 8.071], [6.332, 2.381, 11.105], [0.435, 2.867, 12.135], [5.924, 9.937, 6.97], [8.842, 2.826, 8.216], [9.678, 9.34, 10.148], [4.935, 7.755, 5.906], [0.576, 4.932, 7.005], [10.242, 9.147, 5.876], [1.471, 8.05, 9.853], [8.385, 10.262, 9.947], [5.802, 2.684, 9.609], [5.98, 1.523, 8.51], [9.892, 6.772, 10.582], [6.144, 9.931, 11.942], [8.896, 4.386, 10.431], [7.707, 6.291, 11.987], [1.67, 0.915, 8.733], [10.326, 1.927, 6.246], [8.086, 10.448, 8.362], [2.088, 4.062, 10.335], [2.234, 7.009, 12.185], [6.17, 8.57, 12.77], [10.11, 0.775, 18.869], [1.354, 4.573, 24.527], [1.489, 10.093, 19.327], [8.359, 6.018, 22.996], [7.894, 9.4, 17.57], [8.542, 8.682, 20.489], [10.171, 7.456, 20.346], [8.394, 6.182, 20.917], [1.33, 0.992, 20.87], [6.602, 2.183, 22.521], [10.127, 2.288, 20.314], [1.347, 2.13, 24.464], [1.62, 8.761, 14.995], [3.103, 3.426, 24.103], [1.305, 6.216, 20.846], [6.604, 3.433, 24.107], [1.328, 3.419, 20.167], [4.857, 9.824, 24.523], [3.15, 2.468, 20.346], [10.101, 7.425, 22.506], [2.972, 7.447, 20.449], [8.377, 3.574, 20.792], [3.45, 9.225, 19.699], [8.125, 10.249, 19.313], [5.592, 7.345, 16.152], [6.607, 10.152, 22.71], [8.36, 9.83, 24.521], [4.839, 10.386, 18.726], [3.107, 4.897, 22.711], [4.598, 0.892, 16.9], [6.774, 7.528, 20.453], [10.104, 10.152, 22.7], [4.812, 1.091, 20.767], [3.102, 2.176, 22.515], [9.587, 3.452, 18.572], [4.857, 0.767, 23.001], [10.107, 8.679, 24.089], [1.355, 0.764, 22.988], [10.096, 2.179, 22.509], [3.555, 3.578, 18.459], [3.106, 6.23, 18.887], [4.907, 6.538, 20.746], [8.355, 2.137, 24.473], [4.857, 6.015, 23.0], [8.34, 1.076, 20.876], [3.108, 8.678, 24.093], [6.617, 7.431, 22.514], [3.11, 7.424, 22.511], [3.109, 10.148, 22.703], [4.851, 4.576, 24.531], [4.44, 0.039, 14.351], [6.61, 1.096, 18.894], [1.356, 7.382, 24.459], [9.826, 6.055, 18.871], [3.449, 9.582, 15.698], [6.473, 2.43, 20.414], [8.367, 7.387, 24.472], [6.606, 4.903, 22.718], [6.872, 6.295, 18.904], [8.355, 0.771, 22.995], [1.356, 6.01, 22.992], [4.897, 5.139, 18.909], [4.85, 2.133, 24.477], [2.137, 9.324, 17.447], [4.862, 7.383, 24.47], [8.356, 4.581, 24.528], [10.106, 4.897, 22.707], [2.939, 1.108, 18.807], [6.612, 8.68, 24.099], [10.102, 3.427, 24.099], [1.358, 9.824, 24.514], [4.816, 3.668, 20.607], [4.115, 3.04, 15.472], [7.569, 7.462, 13.577], [5.066, 5.732, 17.067], [10.31, 1.85, 16.375], [9.906, 5.098, 12.736], [1.282, 4.926, 18.455], [1.381, 3.328, 16.957], [0.574, 8.506, 16.653], [6.968, 0.626, 12.807], [9.784, 9.83, 15.916], [1.268, 8.703, 20.728], [3.091, 2.339, 16.823], [6.826, 6.309, 14.798], [7.251, 8.845, 15.19], [6.664, 3.823, 18.854], [4.912, 8.943, 17.223], [10.518, 8.641, 18.586], [5.747, 1.53, 15.009], [1.952, 0.993, 16.018], [0.984, 6.868, 13.918], [6.231, 9.242, 19.715], [8.327, 4.811, 19.324], [0.615, 6.676, 16.338]]}, "run_times": ["melt and quench of 2 cells with the learned potential PET-MAD, 64 runs (168 atoms): 2,501 to 6,194 s each on 4 vCPUs (AMD EPYC, Intel Xeon).", "r²SCAN relaxation in VASP, 128 runs (168 atoms): 1,434 to 18,487 s each on 16 vCPUs (AMD EPYC, Intel Xeon).", "HSE06 single point in VASP, 4 runs (168 atoms): 1,682 to 2,807 s each on 16 vCPUs (AMD EPYC, Intel Xeon)."]}